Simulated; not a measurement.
{"formula": "KBe2(BO3)F2", "space_group": "R-3c", "property": "electric field gradients and quadrupole couplings", "method": {"name": "r²SCAN", "program": "dft", "known_error": "In our tests on 74 crystals, 83 quadrupole couplings of various elements lay typically 10% from the measured ones, and within 25% four times in five, though small ones can be far off."}, "notes": ["The gradients are for atoms at rest. Vzz is the tensor's principal value of largest size. A coupling is the size of eQVzz/h, for the isotope's tabulated quadrupole moment Q (Stone, IAEA, INDC(NDS)-0833, 2021).", "The remaining notes are on the crystal's structure and ground state.", "The gap in r²SCAN is typically 20 to 30% too narrow, by our tests."], "values": {"sites": {"K": {"Vzz_1e21_V_per_m2": 2.86, "asymmetry": 0.0, "isotope": "39K", "quadrupole_coupling_size_MHz": 4.18, "highest_NQR_line_MHz": 2.09}, "Be": {"Vzz_1e21_V_per_m2": -0.187, "asymmetry": 0.0, "isotope": "9Be", "quadrupole_coupling_size_MHz": 0.239, "highest_NQR_line_MHz": 0.12}, "B": {"Vzz_1e21_V_per_m2": 2.64, "asymmetry": 0.0, "Vzz_axis": "along c", "isotope": "11B", "quadrupole_coupling_size_MHz": 2.59, "highest_NQR_line_MHz": 1.29}, "O": {"Vzz_1e21_V_per_m2": 5.94, "asymmetry": 0.62, "isotope": "17O", "quadrupole_coupling_size_MHz": 3.68, "highest_NQR_line_MHz": 1.03}, "F": {"Vzz_1e21_V_per_m2": 5.17, "asymmetry": 0.0}}}, "structure": {"cell": {"a": 4.425, "c": 37.071}, "sites": [["K", "6b", 0, 0, 0], ["Be", "12c", 0, 0, 0.0988], ["B", "6a", 0, 0, 0.25], ["O", "18e", 0.3094, 0, 0.25], ["F", "12c", 0, 0, 0.1398]], "relaxed_in": "r²SCAN", "starting_structure": "a measured one from the Crystallography Open Database"}, "ground_state": {"method": "r²SCAN", "program": "dft", "energy_above_hull_meV_per_atom": 0, "magnetic_order": "none"}, "notes_on_the_results": {"notes": ["By Löwdin's projections, B's p orbital along the axis of Vzz holds 0.50 electrons, and the two across it 0.62 each on average. These counts move charge from anions to cations, so they compare only between sites with like neighbours, and to about 0.03 electron. In our tests an imbalance of under 0.2 electron followed the gradient poorly."]}, "run_times": {"this_property": ["r²SCAN single point with electric field gradients (18 atoms, 196 k-points): 8 s on 4 vCPUs (AMD EPYC).", "r²SCAN single point (18 atoms, 196 k-points): 12 s on 4 vCPUs (AMD EPYC).", "Together these used 80 vCPU-seconds."]}}